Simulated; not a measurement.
{"formula": "Y3AsO6", "space_group": "Cmc2_1", "property": "large polarons", "method": {"name": "r²SCAN, by Fröhlich's model and Feynman's solution of it, from the band masses, the Born charges and the vibrations at Γ", "program": "dft", "known_error": "In our tests on six simple semiconductors and halides, the electrons' coupling lay within 20% of the value that follows from measurements in five (listed by Devreese, arXiv:cond-mat/0004497) and was half of it in CuCl (whose measured phonon we took from memory), and holes, edges of d or f bands and compounds of Pb, Bi or Po weren't tested."}, "notes": ["Spin–orbit coupling is left out. Where an edge is made of the levels of As, other than s levels, it can change that carrier's mass severalfold, and the other values change with the mass.", "Masses are in electron masses, at the polar phonons' energy from each band edge, and α is the Fröhlich coupling. The model leaves out short-range forces, which can trap a carrier whatever its α.", "Here k is in the reciprocal vectors of the cell that is given.", "The remaining notes are on the crystal's structure and ground state.", "The gap in r²SCAN is typically 20 to 30% too narrow, by our tests."], "caution": "Some of these results are doubtful; see the notes after them.", "structure": {"cell": {"a": 8.775, "b": 11.015, "c": 5.864}, "sites": [["Y", "4a", 0, 0.0973, 0], ["Y", "8b", 0.1952, 0.3924, 0.0406], ["As", "4a", 0, 0.3243, 0.5922], ["O", "4a", 0, 0.279, 0.1281], ["O", "4a", 0, 0.4611, 0.7704], ["O", "8b", 0.1536, 0.2447, 0.7266], ["O", "8b", 0.1637, 0.0133, 0.2692]], "relaxed_in": "r²SCAN", "starting_structure": "a calculated one from the Alexandria database"}, "values": {"electron_frohlich_coupling": null, "electron_polaron_binding_meV": null, "electron_polaron_mass_m_e": null, "hole_frohlich_coupling": null, "hole_polaron_binding_meV": null, "hole_polaron_mass_m_e": null, "mean_longitudinal_polar_phonon_meV": null}, "ground_state": {"method": "r²SCAN", "program": "dft", "energy_above_hull_meV_per_atom": 72, "magnetic_order": "none"}, "notes_on_the_results": {"notes": ["A vibration at Γ is imaginary, at 78i cm⁻¹, so the crystal would distort. That vibration's kinetic energy is 53% As, 30% O and 16% Y.", "ε∞ is 3.99. What follows is for the undistorted crystal, and leaves out any vibration that stays imaginary with the long wave's own field. By the others, 1/ε∞ − 1/ε₀, as a mean over directions, is 0.178. The longitudinal polar modes that screen most lie between 40 and 88 meV. Of all this, only ε∞ counts as a value.", "Electrons, at Γ: the conductivity mass is 2.4, and α uses ⟨√m⟩² = 2.5. Summed over the polar modes, α is 4.23, and with a mean phonon of 64 meV the length √(ħ/2mω) is 4.8 Å. The polaron is bound by 287 meV, and its mass is 7.6. So heavy a carrier, with so short a length, may really be a small polaron, which this model doesn't describe. None of these numbers for the electrons counts as a value, since the crystal would distort.", "Holes, at a point near k = (0.01, 1, 0.37): the conductivity mass is 2.4, and α uses ⟨√m⟩² = 3.4. Summed over the polar modes, α is 4.83, and with a mean phonon of 64 meV the length √(ħ/2mω) is 4.2 Å. The polaron is bound by 334 meV, and its mass is 29. With the band's anisotropy, the coupling is taken to add to the polaron's mass as α = 6.77 would in a round band. By direction and band, the masses run from about 0.97 to 8.5 or more, so one mass stands for them only roughly. The polaron's mass is unsure, since at so strong a coupling it rises steeply with any error in α, and the carrier may trap itself. At 0.59 Å⁻¹ from this edge the band is still within 0.05 eV of it, where even the heaviest fitted mass would put it 0.15 eV away. So the band is flatter along that way than the model takes it to be, or has another valley there, and these carriers' values are rough. None of these numbers for the holes counts as a value, since the crystal would distort."]}, "run_times": {"this_property": ["r²SCAN DFPT Γ-point phonons, permittivity and Born charges with their ground state (20 atoms, 36 k-points, further k-points of its own for the field's response): 46 s on 16 vCPUs (AMD EPYC).", "r²SCAN single point with band energies, 2 runs (20 atoms, 36 k-points): 10 s (bands at 56 k-points) and 83 s (bands at 393 k-points) on 16 vCPUs.", "r²SCAN single point with band energies, 4 runs (20 atoms, 36 k-points): from 21 s (bands at 1 k-point) to 28 s (bands at 6 k-points) on 4 vCPUs (Intel Xeon), summing to 97 s.", "Together these used 44 vCPU-minutes."]}}